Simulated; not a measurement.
{"formula": "C21H23NO5S", "space_group": "P1", "property": "band gap", "method": {"name": "HSE06, without phonons or spin–orbit coupling, but for the values that name the coupling", "program": "dft", "known_error": "In our tests on crystals of molecules or rare-gas atoms, HSE06's gap was 2 to 4.6 eV narrower than our G₀W₀'s and 3.8 narrower than one measured band gap, though 0.3 above one edge of absorption."}, "notes": ["Coordinates of k are in the reciprocal axes of the conventional cell."], "structure": {"cell": {"a": 5.555, "b": 9.384, "c": 10.768, "alpha": 112.1, "beta": 97.53, "gamma": 104.64}, "sites": [["C", "1a", 0, 0, 0], ["C", "1a", 0.0095, 0.7587, 0.7593], ["C", "1a", 0.0002, 0.3363, 0.741], ["C", "1a", 0.0752, 0.7058, 0.532], ["C", "1a", 0.0936, 0.2794, 0.1884], ["C", "1a", 0.0934, 0.1037, 0.1569], ["C", "1a", 0.1742, 0.7744, 0.6746], ["C", "1a", 0.2661, 0.5417, 0.1777], ["C", "1a", 0.275, 0.3837, 0.1438], ["C", "1a", 0.4284, 0.6469, 0.1393], ["C", "1a", 0.451, 0.3327, 0.0705], ["C", "1a", 0.5086, 0.1264, 0.4174], ["C", "1a", 0.5544, 0.1564, 0.705], ["C", "1a", 0.6031, 0.595, 0.0665], ["C", "1a", 0.6149, 0.4392, 0.0333], ["C", "1a", 0.6509, 0.6042, 0.5595], ["C", "1a", 0.7478, 0.6726, 0.7023], ["C", "1a", 0.7785, 0.1852, 0.6409], ["C", "1a", 0.8139, 0.6214, 0.4746], ["C", "1a", 0.864, 0.0369, 0.5868], ["C", "1a", 0.9121, 0.0283, 0.2262], ["H", "1a", 0.0797, 0.3168, 0.8293], ["H", "1a", 0.1522, 0.3626, 0.6901], ["H", "1a", 0.1286, 0.5794, 0.2339], ["H", "1a", 0.2028, 0.7216, 0.4667], ["H", "1a", 0.3772, 0.8416, 0.7207], ["H", "1a", 0.4194, 0.7687, 0.1675], ["H", "1a", 0.3955, 0.0494, 0.6324], ["H", "1a", 0.4649, 0.2123, 0.0445], ["H", "1a", 0.4476, 0.5365, 0.5145], ["H", "1a", 0.4885, 0.2618, 0.7372], ["H", "1a", 0.6345, 0.2858, 0.3365], ["H", "1a", 0.6167, 0.1369, 0.7959], ["H", "1a", 0.6217, 0.6597, 0.769], ["H", "1a", 0.7322, 0.6761, 0.0359], ["H", "1a", 0.7541, 0.4008, 0.9789], ["H", "1a", 0.7046, 0.9293, 0.5147], ["H", "1a", 0.714, 0.0094, 0.1789], ["H", "1a", 0.7375, 0.5689, 0.3633], ["H", "1a", 0.9366, 0.9136, 0.2167], ["H", "1a", 0.9376, 0.0142, 0.6742], ["H", "1a", 0.9353, 0.4419, 0.7785], ["H", "1a", 0.9592, 0.1106, 0.3358], ["H", "1a", 1.0171, 0.0564, 0.5349], ["O", "1a", 0.3472, 0.0998, 0.196], ["O", "1a", 0.3795, 0.9891, 0.3917], ["O", "1a", 0.704, 0.2297, 0.5265], ["O", "1a", 0.8346, 0.0187, 0.929], ["O", "1a", 0.9405, 0.3283, 0.2493], ["N", "1a", 0.4676, 0.2083, 0.3357], ["S", "1a", 0.1481, 0.8474, 0.9397]], "relaxed_in": "r²SCAN+rVV10", "starting_structure": "a measured one from the Crystallography Open Database"}, "values": {"band_gap_eV": 4.06, "gap_type": "indirect, but nearly direct", "valence_top_at": "zone-boundary point k = (0.5, 0, −0.5)", "conduction_bottom_at": "zone-boundary point k = (0.5, −0.5, 0)", "least_direct_gap_eV": 4.08, "least_direct_gap_at": "zone-boundary point k = (0.5, 0, −0.5)", "band_gap_with_spin_orbit_eV": 4.06}, "ground_state": {"method": "r²SCAN+rVV10", "program": "dft", "energy_above_hull_meV_per_atom": 218, "band_gap_eV": 3.16, "magnetic_order": "none"}, "notes_on_the_results": {"notes": ["Spin–orbit coupling doesn't change the gap in r²SCAN on this structure, and so is taken not to change HSE06's."]}, "run_times": {"this_property": ["HSE06 single point with band energies (51 atoms, 12 k-points, bands at 5 k-points): 36 s on 16 vCPUs (AMD EPYC).", "r²SCAN single point, 2 runs (51 atoms): 12 s (24 k-points) and 31 s (96 k-points) on 16 vCPUs (AMD EPYC).", "r²SCAN single point with band energies, 3 runs (51 atoms, 24 k-points): from 15 s (bands at 15 k-points) to 28 s (bands at 114 k-points) on 16 vCPUs, summing to 65 s.", "r²SCAN+SOC single point with band energies (51 atoms, 24 k-points, with a search for the band edges over many further k-points): 98 s on 16 vCPUs (AMD EPYC).", "Together these used 65 vCPU-minutes.", "Of these, the runs added for a study of the band edges with spin–orbit coupling (methods run: r²SCAN, r²SCAN+SOC) used 55 vCPU-minutes.", "A calculation may also rest on runs that weren't added for it."]}}